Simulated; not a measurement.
{"formula": "YCl2F", "space_group": "Immm", "property": "orbital make-up of the electronic states", "method": {"name": "r²SCAN+rVV10, with Löwdin's projections of the states", "program": "our DFT code", "known_error": "In our tests on 61 crystals, our DFT code and VASP agreed within 0.05 eV on a centre and 1 point on a share nine times in ten, but another choice of orbitals often changes a share by 10 to 60% of itself, and typically moves a centre by 0.1 eV, or by 0.3 for an early metal's d and 0.7 for a metal's p."}, "notes": ["Our DFT code projects the states on free atoms' orbitals, made orthogonal by Löwdin's method, and our own script averages over energy, so counts and shares are approximate.", "A shell's centre is the mean energy of the middle 80% of its filled states, over all its element's atoms, and its marks are the means around their 10% and 90% points. Its count includes its share of the bonds, so a formally empty shell has one too.", "What a shell has below the lowest energy that is counted, as in the 2s bands of N, O and F, is left out, so its count can be short.", "Energies are from the valence-band top, and states are counted down to −12 eV. A shell may have gaps between its marks, so its centre is a mean and needn't be a level. Weight in a distant band can pull a mark far out, and the centre too.", "The shares of the highest filled and the lowest empty state are means over any states that are degenerate with them. Those within 0.3 eV can differ, since a flatter band nearby can outweigh that state.", "The rest of the states lies in shells that aren't named, such as most elements' outer s, or in no orbital, as between the atoms. Most metals' empty p shells aren't projected on, so their neighbours' counts and shares take in part of that weight.", "The d shell of Y is wide enough to take in part of the neighbours' states, so its weight in the filled states can be too high.", "The remaining notes are on the crystal's structure and ground state.", "The gap of a halide in r²SCAN+rVV10 is typically 25 to 35% too narrow, by our tests."], "caution": "The crystal's structure or ground state is in some doubt; see the notes after the results.", "values": {"filled_shells": {"Y 4d": {"electrons_per_atom": 1.1, "centre_eV": -2.18, "lower_mark_eV": -3.9, "upper_mark_eV": -0.6}, "Cl 3p": {"electrons_per_atom": 5.4, "centre_eV": -1.03, "lower_mark_eV": -2.1, "upper_mark_eV": -0.3}, "F 2p": {"electrons_per_atom": 5.6, "centre_eV": -3.28, "lower_mark_eV": -4.4, "upper_mark_eV": -2.8}}, "shares_within_0.3_eV_of_the_valence_band_top_percent": {"Cl 3p": 96, "Y 4d": 2, "F 2p": 1, "the rest": 1}, "shares_within_0.3_eV_of_the_conduction_band_bottom_percent": {"Y 4d": 81, "Cl 3p": 6, "the rest": 12}, "shares_of_the_highest_filled_state_percent": {"Cl 3p": 97, "Y 4d": 1, "F 2p": 1, "the rest": 1}, "shares_of_the_lowest_empty_state_percent": {"Y 4d": 82, "Cl 3p": 4, "the rest": 13}}, "structure": {"cell": {"a": 3.998, "b": 4.311, "c": 11.305}, "sites": [["Y", "2a", 0, 0, 0], ["Cl", "4j", 0.5, 0, 0.1548], ["F", "2d", 0.5, 0, 0.5]], "relaxed_in": "r²SCAN+rVV10", "starting_structure": "a calculated one from the Alexandria database"}, "ground_state": {"method": "r²SCAN+rVV10", "program": "our DFT code", "energy_above_hull_meV_per_atom": 57, "magnetic_order": "none"}, "notes_on_the_results": {"notes": ["The remaining notes are on the crystal's structure and ground state.", "Another structure of this formula, one built by analogy with a form of TbCl₂F, in space group C2/c, lies 53 meV per atom below the crystal."]}, "run_times": {"this_property": ["Our DFT code, r²SCAN+rVV10 single point with density of states (4 atoms, 7×7×7 k-mesh, 15×15×15 k-mesh for the density of states): 7 s on 16 vCPUs (Intel Xeon)."]}}